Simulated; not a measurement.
{"formula": "Ca8AuSb5", "space_group": "I-4", "property": "electric field gradients and quadrupole couplings", "method": {"name": "r²SCAN+rVV10", "program": "dft", "known_error": "These runs use's own PAW data, which differ from the ground state's."}, "notes": ["The gradients are for atoms at rest. Vzz is the tensor's principal value of largest size. A coupling is the size of eQVzz/h, for the isotope's tabulated quadrupole moment Q (Stone, IAEA, INDC(NDS)-0833, 2021). A site's number counts its element's sites in the structure's order.", "Spin–orbit coupling is left out, which can move the gradients at and beside Au and Sb. In our tests it moved some heavy elements' by next to nothing, and Bi's in Bi₂Se₃ by over half.", "The remaining notes are on the crystal's structure and ground state.", "Without spin–orbit coupling, a narrow gap in r²SCAN+rVV10 of a compound of Sb, Te, Hg or Tl can be too wide as well as too narrow.", "With spin–orbit coupling a gap in r²SCAN+rVV10 is usually too narrow, so it needn't be nearer the real one than the gap without."], "values": {"sites": {"Ca1": {"Vzz_1e21_V_per_m2": 2.26, "asymmetry": 0.42, "isotope": "43Ca", "quadrupole_coupling_size_MHz": 2.23, "highest_NQR_line_MHz": 0.469}, "Ca2": {"Vzz_1e21_V_per_m2": 1.48, "asymmetry": 0.48, "isotope": "43Ca", "quadrupole_coupling_size_MHz": 1.46, "highest_NQR_line_MHz": 0.306}, "Au": {"Vzz_1e21_V_per_m2": -4.22, "asymmetry": 0.0, "Vzz_axis": "along c", "isotope": "197Au", "quadrupole_coupling_size_MHz": 55.9, "highest_NQR_line_MHz": 27.9}, "Sb1": {"Vzz_1e21_V_per_m2": 5.52, "asymmetry": 0.0, "isotope": "121Sb", "quadrupole_coupling_size_MHz": 72.5, "highest_NQR_line_MHz": 21.8}, "Sb2": {"Vzz_1e21_V_per_m2": 9.85, "asymmetry": 0.72, "isotope": "121Sb", "quadrupole_coupling_size_MHz": 129, "highest_NQR_line_MHz": 35.8}}}, "structure": {"cell": {"a": 9.39, "c": 9.395}, "sites": [["Ca", "8g", 0.0724, 0.329, 0.9525], ["Ca", "8g", 0.077, 0.1813, 0.3133], ["Au", "2a", 0, 0, 0], ["Sb", "2c", 0, 0.5, 0.25], ["Sb", "8g", 0.1317, 0.2506, 0.6328]], "relaxed_in": "r²SCAN+rVV10", "starting_structure": "a guess, made by putting other elements into another crystal's structure, and relaxing or resizing it with learned potentials"}, "ground_state": {"method": "r²SCAN+rVV10", "program": "dft", "energy_above_hull_meV_per_atom": 22, "magnetic_order": "none"}, "notes_on_the_results": {"notes": ["By Löwdin's projections in the DFT code, Au's d orbitals hold 9.80 electrons, and dxy + dx²−y² − (dxz + dyz)/2 − dz² is −0.01, with z along the axis of Vzz. These counts move charge from anions to cations, so they compare only between sites with like neighbours, and to about 0.03 electron. A positive imbalance makes Vzz more positive, but uneven p orbitals, which aren't counted, often outweigh it.", "The gradient at Au is less sure than the known error says. Those of linear gold(I) were 11 to 38% too small, and those of square-planar gold(III) up to 1.9 mm/s off, most of all where the measured one is near zero."]}, "run_times": {"this_property": ["r²SCAN+rVV10 single point with electric field gradients (14 atoms, 96 k-points): 56 s on 4 vCPUs (Intel Xeon).", "r²SCAN+rVV10 single point (14 atoms, 96 k-points): 53 s on 4 vCPUs (AMD EPYC).", "Together these used 7.3 vCPU-minutes."]}}